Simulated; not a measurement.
{"material": "amorphous Si₆₉Al₃₁ oxide", "family": "silicate glasses and oxynitrides", "design": {"base": "Si", "second": "Al", "second_percent": 31, "third": null, "third_percent": 0, "fourth": null, "fourth_percent": 0, "nitrogen": 0}, "nominal_atomic_percent": {"Al": 10.9, "O": 64.85, "Si": 24.25}, "method": "One cell of this glass, which learned potentials quenched from the melt and DFT then relaxed. One cell's values scatter about the glass's. Springs kept the hot anions from pairing. So fast a quench leaves more disorder than a real glass has, and the composition may really crystallise or unmix. VASP then calculated the cells in r²SCAN+rVV10 at one k-point, without spin. A cell counts as relaxed if no force is over 0.15 eV/Å. A learned potential proposes how the ions follow a strain or a field, and directions in which it slides are pinned. That can leave one cell's modulus a fifth too high. The moduli are Voigt's averages, an upper bound. Neighbours are counted within 1.32 times the cation's usual distance to its three nearest anions, and their means are over the cations. The mean bond length averages each kind of bond's median. The formation energy is from the elements' crystals and molecules, whose runs had their own cutoff and k-meshes, with no correction. The electrons' responses are plain r²SCAN's. The spectrum is of independent electrons on a finer mesh, with the empty bands raised by HSE06's shift. Tauc's line is fitted where α is 30,000 to 200,000 per cm, and no gap is given where it ends well below the cells' lowest transitions. The index is at 633 nm, from ε∞ in a finite field, with that spectrum's dispersion.", "check_against_measurements": {"summary": "Against measurements on dense films and bulk glasses of oxides and oxynitrides, this method's mean error, and its root-mean-square error in a change, were: density 1% low and 5% (45 cases); Young's modulus 18% low and 21% (29 cases); index 1% high and 3% (34 cases); dielectric constant κ 3% low and 37% (76 cases); Tauc gap 13% low and 23% (31 cases, and 1 with no value). Over amorphous materials of all sorts, they were 1% high and 2% for 50 bond lengths, and 1% high and 13% for 53 coordination numbers. No formation energy or thermal conductivity was compared.", "properties": {"density": {"bar": "met", "least_change_taken_as_resolved": "12%"}, "Young's modulus": {"bar": "missed, with an error in a change of 21% (23% among films), against a bar of 11% and 64% for predicting no change", "least_change_taken_as_resolved": "26%"}, "refractive index": {"bar": "missed, with an error in a change of 4.1% among films, against a bar of 3.5% and 19% for predicting no change", "least_change_taken_as_resolved": "7%"}, "dielectric constant κ": {"bar": "missed, with an error in a change of 37% (45% among films), against a bar of 15% and 90% for predicting no change", "least_change_taken_as_resolved": "45%"}, "Tauc gap": {"bar": "missed, with an error in a change of 23%, against a bar of 9% and 39% for predicting no change", "least_change_taken_as_resolved": "26%"}, "mean bond length": {"bar": "missed, with an error in a change of 2.7% among films, against a bar of 2% and 22% for predicting no change", "least_change_taken_as_resolved": "4%"}, "mean coordination number": {"bar": "missed, with an error in a change of 13% (15% among films), against a bar of 10% and 69% for predicting no change", "least_change_taken_as_resolved": "17%"}}}, "atoms_in_the_cell": {"Al": 10, "O": 63, "Si": 24}, "density_g_per_cm3": 2.379, "youngs_modulus_gpa": 69.141, "mean_coordination": 4.059, "mean_bond_length_angstrom": 1.663, "formation_energy_ev_per_atom": -3.004, "bulk_modulus_gpa": 39.97, "shear_modulus_gpa": 28.531, "failures": [], "structure_from_the_learned_potential": {"cubic_cell_side_angstrom": 11.137, "positions_angstrom": {"Al": [[6.072, 7.907, 6.653], [3.982, 6.418, 4.65], [10.857, 5.218, 10.534], [10.639, 2.808, 3.336], [0.594, 4.933, 4.652], [5.363, 10.87, 6.275], [5.121, 2.166, 2.409], [5.542, 11.104, 0.669], [2.682, 9.336, 5.06], [5.97, 7.814, 3.417]], "O": [[9.973, 3.358, 1.828], [0.623, 5.694, 0.796], [9.868, 4.049, 7.237], [0.48, 5.215, 8.999], [7.122, 6.179, 1.01], [3.82, 3.329, 7.861], [0.606, 10.603, 1.417], [2.88, 7.708, 4.773], [0.788, 1.058, 10.618], [2.103, 7.542, 7.879], [10.458, 3.18, 10.347], [9.63, 1.06, 0.615], [1.169, 3.437, 3.694], [9.637, 6.655, 1.997], [6.239, 2.305, 3.695], [0.478, 6.158, 3.527], [3.093, 5.108, 3.921], [9.277, 5.939, 10.65], [1.371, 2.662, 8.626], [0.081, 9.814, 3.927], [5.565, 7.334, 5.066], [10.147, 3.949, 4.618], [0.839, 8.094, 1.93], [6.71, 9.616, 6.289], [8.915, 8.273, 5.853], [3.44, 1.254, 9.439], [8.453, 8.385, 0.565], [8.931, 10.733, 5.13], [0.867, 5.221, 6.321], [7.977, 3.028, 0.02], [5.529, 3.837, 5.819], [6.064, 1.247, 6.062], [4.823, 8.907, 2.682], [4.606, 0.322, 2.253], [10.039, 6.629, 7.52], [7.477, 8.445, 3.014], [10.385, 1.167, 3.66], [7.332, 7.09, 7.485], [4.728, 10.447, 10.482], [5.706, 3.997, 10.11], [4.265, 10.382, 4.837], [10.198, 10.199, 10.268], [0.162, 9.443, 8.107], [5.951, 3.958, 1.591], [5.307, 6.244, 2.917], [4.598, 7.921, 7.507], [3.749, 5.618, 6.469], [3.136, 3.746, 10.309], [4.502, 5.767, 0.437], [8.489, 5.626, 5.647], [7.966, 2.975, 5.618], [9.2, 10.241, 2.463], [3.536, 2.735, 2.707], [2.459, 9.972, 3.245], [6.979, 10.417, 1.183], [3.933, 5.89, 9.044], [2.542, 9.884, 9.117], [4.636, 10.743, 7.792], [5.711, 1.78, 0.654], [8.851, 10.196, 7.773], [2.06, 9.888, 6.51], [10.43, 0.983, 8.521], [3.09, 3.072, 5.398]], "Si": [[4.135, 10.224, 3.175], [2.804, 3.542, 3.844], [10.861, 0.063, 0.222], [8.0, 9.364, 1.798], [8.696, 6.881, 6.675], [10.963, 5.282, 7.551], [4.293, 4.885, 10.233], [0.174, 1.992, 9.443], [3.871, 10.832, 9.183], [6.437, 2.563, 5.262], [9.889, 10.799, 3.815], [9.05, 4.117, 5.827], [4.029, 3.935, 6.403], [1.744, 9.161, 7.903], [9.474, 2.654, 0.499], [0.132, 6.595, 2.049], [5.708, 5.603, 1.512], [8.632, 6.774, 0.725], [0.947, 9.54, 2.575], [2.939, 2.709, 9.064], [8.395, 9.738, 6.275], [3.535, 6.771, 7.755], [10.192, 10.476, 8.653], [6.403, 3.193, 0.186]]}}, "structure_relaxed_by_dft": {"cubic_cell_side_angstrom": 11.085, "positions_angstrom": {"Al": [[6.04, 7.864, 6.652], [3.973, 6.379, 4.621], [10.814, 5.175, 10.491], [10.582, 2.827, 3.323], [0.681, 4.918, 4.631], [5.331, 10.816, 6.248], [5.14, 2.161, 2.372], [5.516, 11.04, 0.66], [2.664, 9.305, 5.042], [5.963, 7.758, 3.421]], "O": [[9.899, 3.396, 1.827], [0.623, 5.659, 0.804], [9.863, 4.028, 7.234], [0.527, 5.205, 8.979], [7.058, 6.149, 1.024], [3.829, 3.291, 7.828], [0.636, 10.586, 1.405], [2.89, 7.68, 4.767], [0.783, 1.073, 10.542], [2.048, 7.506, 7.802], [10.418, 3.198, 10.297], [9.592, 1.088, 0.623], [1.174, 3.387, 3.657], [9.57, 6.619, 1.993], [6.251, 2.281, 3.67], [0.463, 6.148, 3.526], [3.001, 5.081, 3.953], [9.223, 5.876, 10.597], [1.36, 2.647, 8.537], [0.1, 9.795, 3.921], [5.559, 7.277, 5.065], [10.145, 3.957, 4.619], [0.812, 8.071, 1.905], [6.661, 9.562, 6.241], [8.894, 8.24, 5.82], [3.409, 1.227, 9.411], [8.396, 8.333, 0.528], [8.86, 10.693, 5.08], [0.93, 5.181, 6.308], [7.936, 3.041, 11.068], [5.536, 3.826, 5.782], [6.047, 1.239, 6.05], [4.827, 8.848, 2.663], [4.607, 0.326, 2.244], [10.035, 6.608, 7.484], [7.462, 8.399, 3.002], [10.312, 1.185, 3.62], [7.322, 7.09, 7.49], [4.686, 10.351, 10.448], [5.65, 4.005, 10.045], [4.253, 10.333, 4.816], [10.128, 10.165, 10.23], [0.113, 9.41, 8.051], [5.913, 3.917, 1.579], [5.245, 6.184, 2.946], [4.563, 7.877, 7.496], [3.743, 5.575, 6.44], [3.085, 3.705, 10.276], [4.432, 5.727, 0.467], [8.441, 5.593, 5.657], [7.971, 2.942, 5.61], [9.201, 10.17, 2.419], [3.562, 2.75, 2.661], [2.465, 9.916, 3.221], [6.967, 10.391, 1.182], [3.843, 5.867, 9.015], [2.493, 9.818, 9.083], [4.601, 10.679, 7.761], [5.697, 1.758, 0.612], [8.76, 10.165, 7.735], [2.026, 9.88, 6.476], [10.34, 0.999, 8.473], [3.118, 3.003, 5.357]], "Si": [[4.138, 10.167, 3.156], [2.8, 3.497, 3.814], [10.814, 0.084, 0.221], [7.974, 9.312, 1.772], [8.677, 6.858, 6.663], [10.964, 5.264, 7.528], [4.221, 4.866, 10.197], [0.158, 2.006, 9.372], [3.83, 10.752, 9.152], [6.443, 2.545, 5.24], [9.842, 10.76, 3.784], [9.045, 4.098, 5.821], [4.032, 3.897, 6.369], [1.694, 9.124, 7.852], [9.423, 2.678, 0.497], [0.118, 6.569, 2.045], [5.651, 5.563, 1.525], [8.573, 6.724, 0.714], [0.951, 9.509, 2.558], [2.917, 2.679, 9.015], [8.337, 9.696, 6.231], [3.481, 6.735, 7.708], [10.102, 10.44, 8.614], [6.362, 3.181, 0.149]]}}, "run_times": ["melt and quench on the learned potential PET-MAD-S 1.6 (with VASP's single points, to correct its pressure), 6 runs (97 to 102 atoms): 2,769 to 5,760 s each on 4 vCPUs (AMD EPYC, Intel Xeon).", "r²SCAN+rVV10 relaxation in VASP, 6 runs (97 to 102 atoms): 228 to 786 s each on 16 vCPUs (AMD EPYC, Intel Xeon).", "r²SCAN response to a field in VASP, 4 runs (97 to 102 atoms): 565 to 1,538 s each on 16 vCPUs (AMD EPYC, Intel Xeon).", "r²SCAN+rVV10 force constants in VASP, 4 runs (97 to 102 atoms): 450 to 543 s each on 16 vCPUs (AMD EPYC, Intel Xeon).", "r²SCAN+rVV10 elastic constants in VASP, 6 runs (97 to 102 atoms): 591 to 1,081 s each on 16 vCPUs (AMD EPYC, Intel Xeon).", "HSE06 levels in VASP, 4 runs (97 to 102 atoms): 86 to 143 s each on 16 vCPUs (AMD EPYC).", "r²SCAN optical spectrum in VASP, 4 runs (97 to 102 atoms): 434 to 539 s each on 16 vCPUs (AMD EPYC, Intel Xeon).", "r²SCAN response to a field in VASP (again, by damped steps, as the Born charges had missed their sum rule), 2 runs (97 to 102 atoms): 1,861 to 1,974 s each on 16 vCPUs (AMD EPYC)."]}